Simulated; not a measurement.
{"formula": "Ca4CuGa", "space_group": "I422", "property": "plasma frequency and Fermi velocity", "method": {"name": "r²SCAN", "program": "The DFT code and BoltzTraP2 26.3.1", "known_error": "In our tests on 28 metals, its plasma frequencies missed the measured ones by 13% in the median and were mostly too high, most of all in the magnets Fe and FeSn, at 1.7 and 2.6 times the measured."}, "notes": ["BoltzTraP2 interpolated the bands from 5019 irreducible k-points. The sums over the Fermi surface are at 300 K, without spin–orbit coupling. The plasma frequency is Drude's, unscreened. All electrons are taken to have one mean free path λ, which isn't calculated. Correlations that make electrons heavier are left out."], "structure": {"cell": {"a": 7.368, "c": 6.589}, "sites": [["Ca", "8j", 0.3197, 0.8197, 0.25], ["Cu", "2a", 0, 0, 0], ["Ga", "2b", 0, 0, 0.5]], "relaxed_in": "r²SCAN", "starting_structure": "a calculated one from the Alexandria database"}, "values": {"plasma_frequency_eV": 3.53, "rms_fermi_velocity_1e5_m_per_s": 4.11, "resistivity_times_mean_free_path_1e-16_ohm_m2": 18.1, "lowest_plasma_frequency_eV": 3.0, "highest_plasma_frequency_eV": 4.41, "resistivity_times_mean_free_path_along_best_axis_1e-16_ohm_m2": 14.8, "resistivity_times_mean_free_path_along_worst_axis_1e-16_ohm_m2": 20.4}, "ground_state": {"method": "r²SCAN", "program": "dft", "energy_above_hull_meV_per_atom": 87, "magnetic_order": "none"}, "notes_on_the_results": {"notes": ["The plasma frequency is 3.00 eV in the ab plane and 4.41 along c, with a root mean square of 3.53. On their own k-mesh, these sums have 0.84 states per eV and atom at the Fermi level.", "The resistivity times λ is 20.4 × 10⁻¹⁶ Ω m² in the ab plane and 14.8 along c, with a harmonic mean of 18.1."]}, "run_times": {"this_property": ["r²SCAN single point with band energies, 2 runs (6 atoms, 256 k-points): 11 s (bands at 59 k-points) and 16 s (bands at 126 k-points) on 4 vCPUs (AMD EPYC).", "r²SCAN single point with band energies, 10 runs (6 atoms, 256 k-points): from 12 s (bands at 320 k-points) to 78 s (bands at 2,509 k-points) on 16 vCPUs, summing to 5.7 min.", "BoltzTraP2, band interpolation and Boltzmann transport, 5 runs (6 atoms, 5 bands): from 4 s (59 irreducible k-points) to 24 s (1,837 irreducible k-points) on 4 vCPUs (AMD EPYC), summing to 45 s.", "BoltzTraP2, band interpolation and Boltzmann transport (6 atoms, 5 bands, 5,019 irreducible k-points): 2.0 min on 32 vCPUs (AMD EPYC).", "Together these used 2.6 vCPU-hours."]}}